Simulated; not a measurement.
{"formula": "ZrPt2", "space_group": "I4/mmm", "property": "electric field gradients and quadrupole couplings", "method": {"name": "r²SCAN", "program": "dft", "known_error": "These runs use's own PAW data, which differ from the ground state's."}, "notes": ["The gradients are for atoms at rest. Vzz is the tensor's principal value of largest size. A coupling is the size of eQVzz/h, for the isotope's tabulated quadrupole moment Q (Stone, IAEA, INDC(NDS)-0833, 2021).", "Spin–orbit coupling is left out, which can move the gradients at and beside Pt. In our tests it moved some heavy elements' by next to nothing, and Bi's in Bi₂Se₃ by over half.", "We haven't compared a gradient at Pt with measurement, so the known error doesn't cover it."], "caution": "Some of these results are doubtful; see the notes after them.", "values": {"sites": {"Zr": {"Vzz_1e21_V_per_m2": 0.52, "asymmetry": 0.0, "isotope": "91Zr", "quadrupole_coupling_size_MHz": 2.2, "highest_NQR_line_MHz": 0.661}, "Pt": {"Vzz_1e21_V_per_m2": -24.7, "asymmetry": 0.0, "Vzz_axis": "along c (along its bonds to Pt and Zr)"}}}, "structure": {"cell": {"a": 3.476, "c": 8.679}, "sites": [["Zr", "2a", 0, 0, 0], ["Pt", "4e", 0, 0, 0.3392]], "relaxed_in": "r²SCAN", "starting_structure": "a calculated one from the Alexandria database"}, "ground_state": {"method": "r²SCAN", "program": "dft", "energy_above_hull_meV_per_atom": 74, "magnetic_order": "none"}, "notes_on_the_results": {"notes": ["By Löwdin's projections in the DFT code, Pt's d orbitals hold 9.04 electrons, and dxy + dx²−y² − (dxz + dyz)/2 − dz² is −0.01, with z along the axis of Vzz. These counts move charge from anions to cations, so they compare only between sites with like neighbours, and to about 0.03 electron. A positive imbalance makes Vzz more positive, but uneven p orbitals, which aren't counted, often outweigh it.", "The gradient at Pt is what is left of large parts that cancel.", "At Zr, a coarser mesh of k-points may change the gradient by up to a quarter, or by 0.04 × 10²¹ V/m² where it is small."]}, "run_times": {"this_property": ["r²SCAN single point with electric field gradients (3 atoms, 19,773 k-points): 2.0 min on 4 vCPUs (Intel Xeon).", "r²SCAN single point with electric field gradients on a coarser k-mesh as a check (3 atoms, 7,776 k-points): 26 s on 4 vCPUs (Intel Xeon).", "r²SCAN single point (3 atoms, 4,000 k-points): 13 s on 4 vCPUs (Intel Xeon).", "Together these used 11 vCPU-minutes."]}}